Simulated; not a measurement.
{"formula": "Ga2TeSe2", "space_group": "I4_1md", "property": "Pockels effect", "method": {"name": "r²SCAN perturbation theory for χ⁽²⁾, the Raman tensors and the Born charges, and r²SCAN+rVV10 finite displacements for the vibrations at Γ, in a clamped cell at 0 K and at low optical frequency", "program": "The DFT code, with our own scripts for combining those by Veithen, Gonze and Ghosez's formula", "known_error": "In our tests on ten bulk crystals with gaps over 1.5 eV in r²SCAN, a main entry was typically 16% from the measured one and 0.6 to 1.3 times it, but three or four times off against films of AlN and GaN, and other entries were rougher."}, "notes": ["r is in Voigt's notation, with x, y and z along a, b and c. Symmetry gives the entries that aren't listed, and all change sign in the inverted crystal.", "Each largest value is over all polarisations of the light and directions of the field. The field's sense, which isn't given, is the one that makes r positive, and its parts' signs follow that.", "A field E changes the refractive index n by −n³rE/2.", "The values leave out spin–orbit coupling.", "The remaining notes are on the crystal's structure and ground state.", "The gap in r²SCAN+rVV10 is typically 20 to 30% too narrow, by our tests.", "With spin–orbit coupling a gap in r²SCAN+rVV10 is usually too narrow, so it needn't be nearer the real one than the gap without."], "structure": {"cell": {"a": 7.279, "c": 10.672}, "sites": [["Ga", "8b", 0, 0.2252, 0], ["Te", "4a", 0, 0, 0.5994], ["Se", "8b", 0, 0.2497, 0.2256]], "relaxed_in": "r²SCAN+rVV10", "starting_structure": "a calculated one from the Materials Project"}, "values": {"largest_r_pm_per_V": 1.78, "largest_n3r_pm_per_V": 27.1, "largest_n3r_over_the_permittivity_along_the_field_pm_per_V": 3.47, "of_the_largest_r": {"light_polarised": "along c", "field": "along c", "electrons_part_pm_per_V": 1.61, "ions_part_pm_per_V": 0.17, "clamped_permittivity_along_the_field": 7.79, "vibrations_that_give_most": [{"frequency_cm-1": 111, "part_pm_per_V": 0.84, "kinetic_energy": "41% on Te, 34% on Ga and 25% on Se"}, {"frequency_cm-1": 164, "part_pm_per_V": -0.63, "kinetic_energy": "61% on Se, 24% on Te and 15% on Ga"}]}, "r_pm_per_V": {"r33": -1.78, "r13": 0.32, "r51": -0.01}, "electrons_parts_pm_per_V": {"r33": -1.61, "r13": 0.35, "r51": 0.38}, "ions_parts_pm_per_V": {"r33": -0.17, "r13": -0.04, "r51": -0.39}, "refractive_indices_for_light_polarised": {"across c": 2.568, "along c": 2.478}}, "ground_state": {"method": "r²SCAN+rVV10", "program": "dft", "energy_above_hull_meV_per_atom": 0, "magnetic_order": "none"}, "notes_on_the_results": {"notes": ["The electrons' response keeps r²SCAN's own gap, which is about 2.0 eV on its k-mesh, though a mesh can miss the band edges. The cell is clamped, as above its acoustic resonances, so the part that a piezoelectric strain adds is left out.", "The product n³r is largest for about the same light and field as r.", "The ratio of n³r to the clamped permittivity along the field is largest for about the same light and field as r."]}, "run_times": {"this_property": ["r²SCAN DFPT Raman tensors and χ⁽²⁾ with their ground state (10 atoms, 4×4×4 k-mesh, further k-points of its own for the field's response): 1.7 min on 16 vCPUs (AMD EPYC).", "r²SCAN+rVV10 finite-difference Γ-point phonons with their ground state (10 atoms, 75 k-points): 64 s on 16 vCPUs (AMD EPYC).", "r²SCAN DFPT permittivity and Born charges with their ground state (10 atoms, 75 k-points, further k-points of its own for the field's response): 41 s on 4 vCPUs (AMD EPYC 9R45).", "Together these used 47 vCPU-minutes."]}}